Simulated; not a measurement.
{"formula": "Mg6Ag2Zn", "space_group": "P-3m1", "property": "electric field gradients and quadrupole couplings", "method": {"name": "r²SCAN", "program": "dft", "known_error": "In our tests on 74 crystals, 83 quadrupole couplings of various elements lay typically 10% from the measured ones, and within 25% four times in five, though small ones can be far off."}, "caution": "Some of these results are doubtful; see the notes after them.", "structure": {"cell": {"a": 4.756, "c": 8.775}, "sites": [["Mg", "2c", 0, 0, 0.3112], ["Mg", "2d", "1/3", "2/3", 0.0957], ["Mg", "2d", "1/3", "2/3", 0.4431], ["Ag", "2d", "1/3", "2/3", 0.7631], ["Zn", "1a", 0, 0, 0]], "relaxed_in": "r²SCAN", "starting_structure": "a calculated one from the Alexandria database"}, "values": {"sites": null}, "ground_state": {"method": "r²SCAN", "program": "dft", "energy_above_hull_meV_per_atom": 44, "magnetic_order": "none"}, "notes_on_the_results": {"notes": ["The gradients are for atoms at rest. Vzz is the tensor's principal value of largest size, in 10²¹ V/m², and η its asymmetry. C_Q is the size of eQVzz/h, for ⁶⁷Zn, which has spin 5/2 and Q = +122 mb (Stone, IAEA, INDC(NDS)-0833, 2021). A site's number counts its element's sites in the structure's order. None is given as a value, since a gradient at Zn didn't settle.", "The gradient at Zn didn't settle, since its Vzz of about +0.19 changes by 0.14 on a coarser mesh of k-points.", "Vzz at other sites: Mg1 +0.34, Mg2 +0.05, Mg3 −0.47, Ag −0.53. Vzz at Ag is unsure, since it changes much with the k-points.", "At another element's site that isn't called unsure, a coarser mesh of k-points may change the gradient by up to a quarter, or by 0.04 × 10²¹ V/m² where it is small."]}, "run_times": {"this_property": ["r²SCAN single point with electric field gradients, 2 runs (9 atoms): 10 s (1,536 k-points) and 14 s (2,890 k-points) on 16 vCPUs (AMD EPYC)."]}}